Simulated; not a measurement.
{"formula": "SbO(AsO4)", "space_group": "P2_12_12_1", "property": "point defect", "of": {"defect": "interstitial As"}, "method": {"name": "DD-RSH-CAM supercell at one k-point, with the atoms held where r²SCAN left them after a search in PBEsol, and corrected for its size", "program": "VASP 6.6.1, with our DFT code for the band gap and the permittivities, and pydefect 0.10.1 for the correction", "known_error": "This sort of defect wasn't checked systematically, but donors' levels deeper than 0.1 eV were 0.4 eV from measured ones on average, and anion vacancies' 0.2 eV."}, "notes": ["Charges from +3 to +1 were calculated, in a supercell of 56 atoms whose images lie 9.8 Å apart. There, at one mean-value k-point, away from Γ, VASP relaxed twelve defect structures with PBEsol, and then, with r²SCAN, the best at each charge that the defect held. A relaxation stops, often at its first step in the second functional, once it is predicted to gain under 4 meV more in the first or 8 meV in the second, and that gain is counted. One that runs out of steps may have up to 50 meV left. The size correction (after Kumagai and Oba) uses a static permittivity of 6.5 to 8.4 by axis.", "VASP then ran DD-RSH-CAM on three of the defect's structures and on the perfect cell, with the atoms held. Those are the states that were stable in r²SCAN or might become so, and the hybrid hasn't tested any other charge. The valence-band top is the perfect cell's highest level, moved by r²SCAN's step from its k-point to the true top, and the gap of 6.3 eV is DD-RSH-CAM's by our DFT code. These values leave out spin–orbit coupling, which hardly changes the ground state's gap. DD-RSH-CAM's share of exact exchange falls from 100% at short range to 32% at long range, which is the inverse of the crystal's electronic permittivity, and is half way between at 0.4 Å.", "Only its likeliest places were calculated, so a lower one may have been missed. Only the nearest neighbours are listed, so longer bonds may be left out.", "In our tests on nine oxides of Zn, Cd or main-group metals, DD-RSH-CAM's gap was always wider than the measured one, by 0.7 eV on average. So this gap may be too wide, and levels may lie nearer one edge or both than is given.", "The remaining notes are on the crystal's structure and ground state.", "The gap in r²SCAN is typically 20 to 30% too narrow, by our tests."], "caution": "Some of these results are doubtful; see the notes after them.", "values": {"host_band_gap_eV": 6.3, "stable_charges": null, "transition_levels": [{"charges": "+3/+1", "above_valence_band_eV": 3.63, "below_conduction_band_eV": 2.67}, {"charges": "+1/0", "above_valence_band_eV": null, "below_conduction_band_eV": null}]}, "structure": {"cell": {"a": 4.923, "b": 8.789, "c": 9.215}, "sites": [["Sb", "4a", 0.1171, 0.152, 0.3972], ["As", "4a", 0.1069, 0.5291, 0.7879], ["O", "4a", 0.0503, 0.5011, 0.9675], ["O", "4a", 0.0797, 0.8243, 0.0283], ["O", "4a", 0.1778, 0.6123, 0.2454], ["O", "4a", 0.1869, 0.0201, 0.8061], ["O", "4a", 0.2226, 0.706, 0.7494]], "relaxed_in": "r²SCAN", "starting_structure": "a calculated one from the Materials Project"}, "ground_state": {"method": "r²SCAN", "program": "our DFT code", "energy_above_hull_meV_per_atom": 0, "magnetic_order": "none"}, "notes_on_the_results": {"notes": ["The study in r²SCAN has these doubts. No charge more negative than +1 was calculated. The defect may rearrange again to take more carriers, so which of those are stable isn't known. The hybrid ran only on its structures, so a level beside a charge of 0 isn't settled here either.", "As the Fermi level rises through the gap, the defect's charge seems to go from +3 to +1, then 0. (+3/+1) lies 3.63 eV above the valence-band top and 2.67 eV below the conduction-band bottom. It takes more than one electron at once (negative U), and there the charge +2 lies 0.31 eV higher. (+1/0) is shallow: no supercell had that charge, and a hydrogen-like model with a calculated band mass of 0.42 free-electron masses binds it by roughly 0.11 eV. No negative state was found to be stable in the gap.", "Counting from the valence-band top, the study from r²SCAN's energies, in HSE06's gap of 4.0 eV, has (+3/+1) at 2.03 eV; (+1/0) shallow, about 0.11 eV from the conduction-band bottom by a hydrogen-like model. That puts (+3/+1) 1.94 eV below HSE06's conduction-band bottom. Not all of that study's levels are settled.", "At a charge of +3, it has 4 O at 1.87 to 2.19 Å. At a charge of +1, it has 3 O at 1.75 to 2.04 Å, and 2 O atoms have moved 0.7 to 0.8 Å off their sites.", "At a charge of +3, DD-RSH-CAM leaves a force of 1.6 eV/Å, net of any in the perfect cell, on an atom, so that state might gain up to some tenths of an eV by relaxing.", "At a charge of +3 and +1 at least one starting structure didn't settle, or rearranged the whole cell, and is left out. No run was made at a charge of 0, so a deeper state there isn't ruled out. No run was made at a negative charge, since the search stops where PBEsol shows no level of the defect's own for more electrons, so such a state isn't ruled out. The search stops at a charge of +3, though the defect has more electrons to lose. So a level may be missing where the Fermi level is low. No search was made for a distortion that traps its electron on the host's atoms, and one so light is taken to stay free.", "The remaining notes are on the crystal's structure and ground state.", "Only estimates put some other structures of this formula higher, so one may still be lower. They rest partly on a stored DFT result in our DFT code's r²SCAN+rVV10, shifted by a fit to the scale of our DFT code's r²SCAN, and partly on a structure that a learned potential relaxed, and DFT didn't."]}, "run_times": {"this_property": ["Our DFT code, r²SCAN DFPT permittivity and Born charges with their ground state (28 atoms, 54 k-points, further k-points of its own for the field's response): 41 s on 16 vCPUs (AMD EPYC).", "Our DFT code, RPA@r²SCAN dielectric matrix at one q-point with its ground state (28 atoms, 2 k-points, 1,663 empty bands, 150 eV screening cutoff): 51 s on 16 vCPUs (AMD EPYC).", "Our DFT code, DD-RSH-CAM single point (28 atoms, 45 k-points): 4.1 min on 16 vCPUs (AMD EPYC).", "Our DFT code, DD-RSH-CAM's screened stand-in single point with band energies (28 atoms, 45 k-points, bands at 1 k-point): 4.3 min on 16 vCPUs (AMD EPYC).", "Our DFT code, r²SCAN single point (28 atoms, 24 k-points): 16 s on 4 vCPUs (AMD EPYC).", "Our DFT code, HSE06 single point with band energies (28 atoms, 45 k-points, bands at 1 k-point): 3.5 min on 16 vCPUs (AMD EPYC).", "Our DFT code, r²SCAN single point with band energies (28 atoms, 54 k-points, bands at 4 k-points): 37 s on 4 vCPUs (AMD EPYC).", "Our DFT code, r²SCAN DFPT Γ-point phonons, permittivity and Born charges with their ground state (28 atoms, 54 k-points, further k-points of its own for the field's response): 2.5 min on 16 vCPUs (AMD EPYC).", "pydefect, finite-size charge corrections, 20 runs: 2 to 3 s each on 4 vCPUs (AMD EPYC), summing to 53 s.", "Its runs, timed or not, include those on the perfect crystal, and the semilocal search for the defect's structures."]}}